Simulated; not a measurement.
{"formula": "CoAsS", "space_group": "Pca2_1", "property": "Raman spectrum", "method": {"name": "harmonic modes at Γ, from force constants, Born charges and Raman tensors by perturbation theory in r²SCAN, with Placzek's formula for a powder's areas at 532 nm and 300 K, off resonance", "program": "The DFT code, with our own scripts for the modes, their symmetries and their areas", "known_error": "In our tests on 40 insulators, half of 110 measured Raman lines were met within 1.4%, and nine in ten within 7%; the line of largest area was the one that is measured strongest in 8 of 10 crystals (whose spectra we took from memory), and no efficiency was set against a measured one."}, "notes": ["Strongest means of largest area. Widths aren't calculated, and a narrow line may stand taller.", "Only a few kinds of bond are examined in naming a mode's motion, so it may also stretch others.", "Polar modes are given at their transverse frequencies, with only the Raman area that is scattered within about 15 cm⁻¹ of those. Their longitudinal and oblique waves scatter at other frequencies, and are left out of the lines, the total and the shares.", "Stability away from Γ wasn't calculated.", "The remaining notes are on the crystal's structure and ground state.", "A real form can lie above another if it is made at high pressure or temperature. DFT can also misrank two forms, as r²SCAN puts rutile above anatase, and hcp Co above bcc.", "The gap in r²SCAN is typically 20 to 30% too narrow, by our tests."], "caution": "Some of these results are doubtful; see the notes after them.", "structure": {"cell": {"a": 5.561, "b": 5.567, "c": 5.556}, "sites": [["Co", "4a", 0.0051, 0.2408, 0], ["As", "4a", 0.1198, 0.6305, 0.1178], ["S", "4a", 0.1175, 0.1307, 0.3808]], "relaxed_in": "r²SCAN", "starting_structure": "a measured one from the Crystallography Open Database"}, "values": {"lines_allowed_by_symmetry": 33, "strongest_line_cm-1": 259, "strongest_line_percent_of_area": 15, "strongest_line_efficiency_1e-9_per_cm_per_sr": 2800, "total_efficiency_1e-9_per_cm_per_sr": 19000, "lines": [{"frequency_cm-1": 161, "symmetry": "B2", "area_percent_of_strongest": 3, "kinetic_energy_and_motion": "As 66%, Co 25%"}, {"frequency_cm-1": 162, "symmetry": "A1", "area_percent_of_strongest": 56, "kinetic_energy_and_motion": "As 67%, Co 24%"}, {"frequency_cm-1": 164, "symmetry": "A2", "area_percent_of_strongest": "<1", "kinetic_energy_and_motion": "As 64%, Co 23%"}, {"frequency_cm-1": 166, "symmetry": "B1", "area_percent_of_strongest": 2, "kinetic_energy_and_motion": "As 62%, Co 26%"}, {"frequency_cm-1": 182, "symmetry": "A2", "area_percent_of_strongest": 11, "kinetic_energy_and_motion": "As 68%, Co 28%"}, {"frequency_cm-1": 187, "symmetry": "A2", "area_percent_of_strongest": 3, "kinetic_energy_and_motion": "As 59%, Co 33%"}, {"frequency_cm-1": 222, "symmetry": "A1", "area_percent_of_strongest": 35, "kinetic_energy_and_motion": "As 96%"}, {"frequency_cm-1": 225, "symmetry": "B2", "area_percent_of_strongest": "<1", "kinetic_energy_and_motion": "As 94%"}, {"frequency_cm-1": 237, "symmetry": "B1", "area_percent_of_strongest": 8, "kinetic_energy_and_motion": "As 84%"}, {"frequency_cm-1": 247, "symmetry": "A1", "area_percent_of_strongest": 94, "kinetic_energy_and_motion": "As 45%, S 33%, Co 22%"}, {"frequency_cm-1": 256, "symmetry": "B1", "area_percent_of_strongest": 33, "kinetic_energy_and_motion": "As 45%, Co 32%, S 24%"}, {"frequency_cm-1": 259, "symmetry": "A1", "area_percent_of_strongest": 100, "kinetic_energy_and_motion": "Co 62%, As 24%"}, {"frequency_cm-1": 259, "symmetry": "A2", "area_percent_of_strongest": "<1", "kinetic_energy_and_motion": "Co 75%, As 25%"}, {"frequency_cm-1": 260, "symmetry": "B2", "area_percent_of_strongest": 28, "kinetic_energy_and_motion": "Co 71%, As 22%"}, {"frequency_cm-1": 265, "symmetry": "B1", "area_percent_of_strongest": 33, "kinetic_energy_and_motion": "Co 67%, As 26%"}, {"frequency_cm-1": 271, "symmetry": "A2", "area_percent_of_strongest": 2, "kinetic_energy_and_motion": "Co 46%, As 31%, S 24%"}, {"frequency_cm-1": 276, "symmetry": "B2", "area_percent_of_strongest": 1, "kinetic_energy_and_motion": "Co 77%"}, {"frequency_cm-1": 279, "symmetry": "A1", "area_percent_of_strongest": 88, "kinetic_energy_and_motion": "Co 85%"}, {"frequency_cm-1": 287, "symmetry": "B1", "area_percent_of_strongest": "<1", "kinetic_energy_and_motion": "Co 69%, As 26%"}, {"frequency_cm-1": 289, "symmetry": "A2", "area_percent_of_strongest": "<1", "kinetic_energy_and_motion": "Co 49%, As 40%"}, {"frequency_cm-1": 298, "symmetry": "B2", "area_percent_of_strongest": "<1", "kinetic_energy_and_motion": "As 48%, Co 33%, S 18%"}, {"frequency_cm-1": 328, "symmetry": "A1", "area_percent_of_strongest": 40, "kinetic_energy_and_motion": "S 78%, Co 20%; stretches Co–S"}, {"frequency_cm-1": 334, "symmetry": "B2", "area_percent_of_strongest": 4, "kinetic_energy_and_motion": "S 77%, Co 21%; stretches Co–S"}, {"frequency_cm-1": 339, "symmetry": "A2", "area_percent_of_strongest": 2, "kinetic_energy_and_motion": "S 71%, Co 27%; stretches Co–S"}, {"frequency_cm-1": 344, "symmetry": "B1", "area_percent_of_strongest": 9, "kinetic_energy_and_motion": "S 82%, Co 17%; stretches Co–S"}, {"frequency_cm-1": 348, "symmetry": "A2", "area_percent_of_strongest": 12, "kinetic_energy_and_motion": "S 82%, Co 18%; stretches Co–S"}, {"frequency_cm-1": 353, "symmetry": "A1", "area_percent_of_strongest": 11, "kinetic_energy_and_motion": "S 55%, Co 41%; stretches Co–S"}, {"frequency_cm-1": 361, "symmetry": "B2", "area_percent_of_strongest": 8, "kinetic_energy_and_motion": "S 70%, Co 28%; stretches Co–S"}, {"frequency_cm-1": 362, "symmetry": "B1", "area_percent_of_strongest": 12, "kinetic_energy_and_motion": "S 57%, Co 41%; stretches Co–S"}, {"frequency_cm-1": 380, "symmetry": "A1", "area_percent_of_strongest": 74, "kinetic_energy_and_motion": "S 84%; stretches As–S"}, {"frequency_cm-1": 406, "symmetry": "A2", "area_percent_of_strongest": 4, "kinetic_energy_and_motion": "S 87%; stretches As–S"}, {"frequency_cm-1": 407, "symmetry": "B2", "area_percent_of_strongest": 10, "kinetic_energy_and_motion": "S 85%; stretches As–S"}, {"frequency_cm-1": 407, "symmetry": "B1", "area_percent_of_strongest": 1, "kinetic_energy_and_motion": "S 89%; stretches As–S"}], "optical_modes_by_where_symmetry_allows_them": {"Raman": "9A2", "Raman and infrared": "8A1 + 8B1 + 8B2"}, "mean_electronic_permittivity": 18.54}, "ground_state": {"method": "r²SCAN", "program": "dft", "energy_above_hull_meV_per_atom": 6, "magnetic_order": "none"}, "notes_on_the_results": {"notes": ["The line at 247 cm⁻¹ is 94% as strong as the strongest, so a small error could make them change places.", "A spectrum might not resolve the strongest and the lines at 259.1 and 260.0 cm⁻¹. As one line, they would have an efficiency of 3615 × 10⁻⁹ per cm and steradian, but only vibrations that symmetry makes equal count as one line here.", "In the vibration at 259 cm⁻¹, with the largest move of an atom taken as 0.1 Å, the first-order changes of length include +0.03 to +0.09 Å for Co–S (2.28 to 2.29 Å long), +0.04 Å for As–S (2.29 Å long) and −0.11 to −0.01 Å for Co–As (2.35 Å long).", "With a least direct gap of only 1.41 eV in r²SCAN, the Raman strengths are rough, and in our test a gap of 1.2 eV gave ZnO the wrong strongest line. They grow fast as a gap narrows, so any error in the gap shows in them, and a laser of 2.33 eV that is near the real gap, or above it, gives other strengths, by resonance.", "The remaining notes are on the crystal's structure and ground state.", "The crystal lies 6 meV per atom above another structure of this formula, one from the Materials Project in space group Pmn2_1."]}, "run_times": {"this_property": ["r²SCAN DFPT Γ-point phonons, permittivity and Born charges with their ground state (12 atoms, 128 k-points, further k-points of its own for the field's response): 56 s on 16 vCPUs (AMD EPYC).", "r²SCAN DFPT Raman tensors and χ⁽²⁾ with their ground state (12 atoms, 4×4×4 k-mesh, 7×7×7 k-mesh for the density and further k-points of its own for the field's response): 2.5 min on 16 vCPUs (AMD EPYC).", "Together these used 54 vCPU-minutes."]}}